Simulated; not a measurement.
{"material": "amorphous SiO₂/largely crystalline HfO₂ with an oxide layer of 75% B and 25% Ga", "family": "dipole layers between amorphous silica and largely crystalline hafnia", "design": {"dopant": "B", "codopant": "Ga", "share": 25}, "added_cations_1e14_per_cm2": {"B": 5.44, "Ga": 1.81}, "method": "Learned potentials made this structure. NEP89 quenched the two films, and PET-MAD relaxed them, and then, with every mass set to 25 u, melted the middle of the stack at 5000 K, held it at 3200 K for 4.5 ps, cooled it to 1400 K in 9 ps and then to 100 K, and relaxed it. r²SCAN at 500 eV (PAW, Γ point, dipole correction) then relaxed it for up to 12 steps, towards 0.12 eV/Å. Atoms tagged 0 stayed where the potentials put them, and those tagged 2 moved as one body. The undoped stacks' and crystalline oxides' values were calculated beforehand in the DFT code, with the same PAW files. A threshold shift is the vacuum step of a blank, which is the same stack with a layer of HfO₂, less this stack's.", "check_against_measurements": "This method missed its check: for six elements, differences between mean shifts were 0.32 V off, where 0.25 was allowed and predicting no change gives 0.44. That supports a large change's direction, and not its size. The other quantities are unchecked. No measured shift was compared for B. No measured shift was compared for Ga.", "limits": "There is no silicon channel, gate metal or fixed charge, and the layer was put at the interface by hand. The potentials have no explicit long-range electrostatics. PET-MAD's energies favour large dipoles more than r²SCAN's do, so it probably exaggerates differences between layers. The slab's free faces can set its gap. The melt's height is fixed by an assumed volume for each oxide, which the added thickness mostly repeats.", "note": "This is one small glass. Its step scatters from glass to glass by 0.6 to 1.2 V, depending on the layer, so only the mean of many is a prediction. A state's shares are as the DFT code divides it among the atoms, and another division would give other shares.", "zero_of_the_shifts": "The blank only adds HfO₂ to HfO₂, which should shift nothing, yet its vacuum step lies 0.26 ± 0.05 V from that of the stack with no layer, for an unknown cause. So the zero of these shifts is unsure by about that much, and those from the blank were mostly more negative than the measured ones.", "threshold_shift_of_all_cells_V": {"mean": 0.026, "standard_error": 0.08, "cells": 128, "mean_from_the_stack_with_no_layer": 0.29}, "r2SCAN": {"vacuum_step_hafnia_less_silica_eV": -1.62, "slab_gap_eV": 3.978, "highest_filled_state_shares": {"O": 0.95, "Si": 0.02, "Hf": 0.03, "B": 0.01, "Ga": 0.0}, "lowest_empty_state_shares": {"O": 0.49, "Si": 0.0, "Hf": 0.46, "B": 0.01, "Ga": 0.04}, "threshold_shift_V": -0.766, "largest_force_left_eV_per_angstrom": 0.146, "dopants": {"B": {"effective_coordination_number": 2.95, "oxygen_bond_angstrom": 1.365, "share_of_its_oxygens_on_Si": 0.38, "share_of_its_oxygens_on_Hf": 0.38}, "Ga": {"effective_coordination_number": 4.25, "oxygen_bond_angstrom": 1.882, "share_of_its_oxygens_on_Si": 0.25, "share_of_its_oxygens_on_Hf": 0.62}}, "Si_O_Si_bridges": 42, "oxygens_on_one_Si": 12, "O_O_bonds": 0}, "structure_from_the_learned_potentials": {"cell_angstrom": [10.5, 10.5, 29.0], "elements": "O Si Si Si O O O Si O O O Si Si O Si O Si Si Si O Si O O Si O O O Si Si O O O O O Si O O Si O O Si O O O O Si O O Si O O O O Si O Si O O O Si Si O O Si O O O O O O O O Hf O O Hf O O O O Hf O O Hf Hf O Hf O O O Hf O Hf O O O O O Hf O Hf O O O Hf O O Hf O O Hf Hf O O Hf O O O O Hf Hf O O O O Hf O Hf O O Hf O O O Hf O O O Hf O Hf O O Hf O O B O O Ga B O B O O O B Ga O O O B O B", "tags": "11100011111001000110111001011001110001011000001100101011000001110010000121212211121221122211111221212111221211112122221122111122221211222222112111111111111111111111", "positions_angstrom": [[4.602, 2.498, 12.456], [4.445, 2.319, 10.893], [6.431, 7.33, 9.362], [1.159, 3.825, 6.153], [6.919, 7.622, 6.169], [6.469, 1.469, 6.39], [10.381, 4.06, 10.074], [9.42, 3.367, 11.19], [0.869, 0.321, 13.522], [7.664, 0.153, 11.038], [5.773, 8.52, 10.231], [8.874, 3.632, 6.479], [10.361, 4.846, 8.654], [4.185, 9.667, 11.68], [3.841, 4.795, 5.957], [1.033, 4.197, 7.74], [7.846, 0.888, 7.068], [7.331, 1.349, 10.048], [3.37, 10.188, 10.368], [4.77, 3.497, 5.558], [6.39, 6.128, 12.08], [10.415, 0.509, 10.829], [2.65, 9.454, 15.161], [8.081, 8.376, 7.053], [1.217, 0.791, 8.39], [8.769, 4.585, 12.007], [1.856, 8.238, 7.571], [3.241, 8.213, 16.061], [0.723, 10.304, 9.628], [8.982, 2.022, 6.772], [10.392, 9.069, 9.023], [5.751, 4.761, 12.539], [5.347, 7.314, 12.474], [0.866, 8.237, 13.621], [2.26, 1.358, 7.287], [3.602, 4.779, 7.556], [3.718, 9.927, 8.78], [10.224, 0.779, 12.429], [2.317, 4.683, 5.365], [8.222, 2.643, 10.393], [4.932, 3.708, 13.491], [7.567, 8.204, 8.612], [1.594, 2.268, 6.138], [10.159, 4.002, 5.527], [4.715, 6.122, 5.635], [6.066, 3.047, 6.441], [10.191, 6.348, 12.758], [5.768, 1.676, 10.202], [0.318, 7.854, 8.046], [0.245, 6.421, 8.82], [1.902, 9.557, 10.46], [8.157, 9.908, 6.512], [9.557, 7.325, 14.806], [4.162, 3.597, 8.499], [10.059, 2.404, 12.351], [5.518, 8.782, 11.813], [7.372, 3.883, 5.917], [3.384, 2.216, 8.1], [7.768, 0.681, 8.653], [3.17, 9.232, 7.404], [5.41, 7.195, 6.645], [4.111, 3.721, 10.1], [6.757, 6.181, 10.472], [1.142, 9.569, 14.54], [5.585, 6.609, 8.16], [2.811, 0.039, 6.511], [3.245, 1.278, 10.616], [9.612, 7.793, 6.926], [8.996, 4.578, 7.801], [4.389, 8.449, 6.713], [5.712, 3.369, 8.013], [3.198, 6.851, 15.276], [4.154, 0.166, 23.207], [5.232, 5.268, 16.227], [5.626, 0.167, 21.822], [3.008, 0.048, 19.495], [2.861, 8.923, 23.579], [8.146, 7.165, 21.627], [6.598, 7.312, 18.121], [10.062, 10.493, 18.929], [8.229, 0.428, 19.595], [8.149, 3.666, 21.628], [10.29, 2.272, 16.613], [4.154, 3.666, 23.209], [6.738, 5.419, 22.113], [8.671, 5.119, 15.213], [5.813, 3.304, 16.602], [5.621, 7.167, 21.819], [0.055, 1.916, 23.63], [0.054, 8.917, 23.632], [5.661, 9.208, 18.428], [6.552, 1.463, 16.497], [7.505, 3.602, 19.382], [6.833, 1.788, 20.058], [1.313, 5.659, 19.954], [2.9, 0.167, 21.621], [5.302, 8.915, 23.635], [0.987, 4.882, 15.875], [9.406, 3.666, 23.21], [3.552, 4.253, 14.104], [1.487, 5.421, 22.108], [9.184, 2.261, 19.327], [2.107, 1.954, 19.79], [9.608, 5.644, 18.941], [1.491, 1.918, 22.106], [0.37, 7.17, 21.817], [7.79, 3.871, 17.43], [6.741, 1.916, 22.115], [1.599, 8.831, 19.853], [5.546, 3.535, 18.762], [9.844, 4.155, 16.614], [0.47, 1.828, 18.408], [5.626, 3.667, 21.822], [4.186, 5.515, 20.079], [1.49, 8.919, 22.105], [0.375, 0.168, 21.816], [0.052, 5.418, 23.632], [5.299, 5.418, 23.635], [7.383, 10.286, 17.862], [3.632, 3.919, 19.06], [9.404, 7.167, 23.209], [8.152, 0.16, 21.629], [9.333, 8.087, 17.789], [7.861, 10.153, 15.578], [7.128, 5.48, 20.012], [8.118, 7.084, 19.387], [2.898, 3.669, 21.625], [9.408, 0.164, 23.208], [8.112, 5.419, 23.583], [8.115, 1.919, 23.584], [3.005, 6.934, 19.451], [2.858, 5.423, 23.578], [2.994, 5.527, 17.946], [3.727, 3.267, 17.015], [6.739, 8.917, 22.112], [2.894, 7.176, 21.623], [0.373, 3.669, 21.817], [2.862, 1.92, 23.578], [4.151, 7.168, 23.208], [5.302, 1.916, 23.635], [0.659, 9.073, 17.984], [7.181, 8.973, 19.965], [8.112, 8.916, 23.585], [2.985, 4.932, 15.879], [8.905, 10.461, 12.99], [4.827, 8.438, 16.589], [10.419, 7.294, 13.7], [1.802, 0.261, 17.868], [5.899, 3.165, 14.628], [5.938, 6.837, 16.456], [0.344, 5.095, 19.162], [0.18, 9.476, 15.892], [8.95, 5.795, 12.537], [4.186, 8.611, 19.595], [4.66, 0.418, 18.589], [0.619, 3.954, 18.443], [7.278, 0.371, 16.553], [8.858, 8.731, 16.031], [6.699, 9.446, 12.74], [2.373, 8.063, 17.465], [7.816, 6.514, 12.833], [8.478, 6.411, 15.104], [7.491, 7.253, 15.581], [7.742, 10.213, 12.303]]}, "structure_after_r2SCAN": {"cell_angstrom": [10.5, 10.5, 29.0], "elements": "O Si Si Si O O O Si O O O Si Si O Si O Si Si Si O Si O O Si O O O Si Si O O O O O Si O O Si O O Si O O O O Si O O Si O O O O Si O Si O O O Si Si O O Si O O O O O O O O Hf O O Hf O O O O Hf O O Hf Hf O Hf O O O Hf O Hf O O O O O Hf O Hf O O O Hf O O Hf O O Hf Hf O O Hf O O O O Hf Hf O O O O Hf O Hf O O Hf O O O Hf O O O Hf O Hf O O Hf O O B O O Ga B O B O O O B Ga O O O B O B", "tags": "11100011111001000110111001011001110001011000001100101011000001110010000121212211121221122211111221212111221211112122221122111122221211222222112111111111111111111111", "positions_angstrom": [[4.483, 2.632, 12.461], [4.388, 2.368, 10.903], [6.423, 7.339, 9.353], [1.159, 3.825, 6.153], [6.919, 7.622, 6.169], [6.469, 1.469, 6.39], [10.365, 4.062, 10.065], [9.299, 3.481, 11.142], [0.861, 0.58, 13.38], [7.666, 0.365, 11.098], [5.773, 8.543, 10.208], [8.874, 3.632, 6.479], [10.361, 4.846, 8.654], [4.18, 9.702, 11.66], [3.841, 4.795, 5.957], [1.033, 4.197, 7.74], [7.846, 0.888, 7.068], [7.282, 1.445, 10.006], [3.347, 10.222, 10.359], [4.77, 3.497, 5.558], [6.383, 6.181, 12.072], [10.376, 0.6, 10.747], [2.642, 9.849, 15.028], [8.081, 8.376, 7.053], [1.217, 0.791, 8.39], [8.806, 4.766, 11.967], [1.856, 8.238, 7.571], [3.208, 8.653, 15.981], [0.704, 10.322, 9.613], [8.982, 2.022, 6.772], [10.392, 9.069, 9.023], [5.828, 4.801, 12.598], [5.305, 7.341, 12.444], [0.905, 8.49, 13.538], [2.26, 1.358, 7.287], [3.602, 4.779, 7.556], [3.718, 9.927, 8.78], [10.146, 0.869, 12.332], [2.317, 4.683, 5.365], [8.09, 2.817, 10.297], [4.811, 3.856, 13.482], [7.567, 8.204, 8.612], [1.594, 2.268, 6.138], [10.159, 4.002, 5.527], [4.715, 6.122, 5.635], [6.066, 3.047, 6.441], [10.187, 6.599, 12.688], [5.706, 1.704, 10.211], [0.318, 7.854, 8.046], [0.245, 6.421, 8.82], [1.876, 9.599, 10.469], [8.157, 9.908, 6.512], [9.479, 7.742, 14.627], [4.162, 3.597, 8.499], [9.822, 2.458, 12.294], [5.5, 8.804, 11.782], [7.372, 3.883, 5.917], [3.384, 2.216, 8.1], [7.768, 0.681, 8.653], [3.17, 9.232, 7.404], [5.41, 7.195, 6.645], [4.081, 3.761, 10.091], [6.734, 6.193, 10.464], [1.14, 9.862, 14.413], [5.585, 6.609, 8.16], [2.811, 0.039, 6.511], [3.207, 1.308, 10.626], [9.612, 7.793, 6.926], [8.996, 4.578, 7.801], [4.389, 8.449, 6.713], [5.712, 3.369, 8.013], [3.202, 7.273, 15.225], [4.095, 0.778, 23.098], [5.308, 5.713, 16.015], [5.567, 0.779, 21.714], [2.961, 0.625, 19.36], [2.802, 9.535, 23.471], [8.087, 7.777, 21.519], [6.522, 7.854, 18.012], [9.955, 11.063, 18.752], [8.139, 1.021, 19.478], [8.09, 4.278, 21.52], [10.272, 2.743, 16.502], [4.095, 4.278, 23.101], [6.679, 6.031, 22.005], [8.565, 5.552, 15.003], [5.846, 3.84, 16.584], [5.562, 7.779, 21.711], [-0.004, 2.528, 23.522], [-0.005, 9.529, 23.524], [5.593, 9.747, 18.291], [7.154, 2.283, 16.591], [7.544, 4.242, 19.325], [6.793, 2.406, 19.946], [1.351, 6.13, 19.834], [2.842, 0.779, 21.513], [5.243, 9.527, 23.527], [0.963, 5.358, 15.721], [9.347, 4.278, 23.102], [3.484, 4.593, 14.003], [1.428, 6.033, 22.0], [9.167, 2.823, 19.308], [2.072, 2.575, 19.652], [9.554, 6.312, 19.229], [1.432, 2.53, 21.998], [0.311, 7.781, 21.709], [7.893, 4.675, 17.426], [6.682, 2.528, 22.007], [1.524, 9.414, 19.734], [5.575, 4.156, 18.674], [9.785, 4.606, 16.375], [0.406, 2.409, 18.324], [5.567, 4.279, 21.714], [4.167, 6.138, 19.993], [1.431, 9.531, 21.997], [0.316, 0.78, 21.708], [-0.007, 6.03, 23.524], [5.24, 6.03, 23.527], [7.291, 10.8, 17.749], [3.649, 4.517, 18.997], [9.345, 7.779, 23.101], [8.093, 0.772, 21.521], [9.269, 8.593, 17.676], [7.959, 10.733, 15.518], [7.018, 6.091, 19.934], [8.039, 7.672, 19.321], [2.84, 4.281, 21.517], [9.35, 0.776, 23.1], [8.053, 6.031, 23.475], [8.056, 2.531, 23.476], [2.958, 7.505, 19.333], [2.8, 6.034, 23.47], [3.015, 6.066, 17.824], [3.739, 3.787, 16.977], [6.68, 9.529, 22.004], [2.835, 7.788, 21.515], [0.314, 4.281, 21.709], [2.803, 2.531, 23.47], [4.092, 7.78, 23.099], [5.243, 2.528, 23.527], [0.582, 9.626, 17.873], [7.084, 9.568, 19.862], [8.053, 9.528, 23.477], [2.951, 5.353, 15.768], [8.958, 10.375, 12.925], [4.783, 8.92, 16.478], [10.404, 7.598, 13.588], [1.728, 0.818, 17.773], [5.622, 3.257, 14.714], [5.902, 7.322, 16.365], [0.246, 5.684, 19.126], [0.169, 9.837, 15.755], [8.969, 5.991, 12.484], [4.108, 9.214, 19.481], [4.598, 0.978, 18.402], [0.36, 4.602, 18.279], [7.476, 1.001, 16.518], [8.809, 9.176, 15.883], [6.712, 9.456, 12.671], [2.32, 8.588, 17.374], [7.806, 6.687, 12.766], [8.382, 6.86, 14.902], [7.441, 7.729, 15.445], [7.757, 10.234, 12.268]]}, "run_times": ["melt and quench of 2 cells with the learned potential PET-MAD, 64 runs (164 atoms): 2,203 to 5,410 s each on 4 vCPUs (AMD EPYC, Intel Xeon).", "r²SCAN relaxation, 128 runs (164 atoms): 99 to 746 s each on 16 vCPUs (AMD EPYC, Intel Xeon).", "HSE06 single point, 4 runs (164 atoms): 382 to 985 s each on 16 vCPUs (AMD EPYC, Intel Xeon)."]}